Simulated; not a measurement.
{"formula": "LaIr2", "space_group": "Fd-3m", "property": "shifts of the vibrations at Γ with pressure", "method": {"name": "harmonic modes at Γ, from force constants by perturbation theory in r²SCAN, in cells with 2% less and more volume, with the shape and atoms relaxed", "program": "The DFT code, with our own scripts for the modes and their slopes", "known_error": "In our only test on a metal, Sb, the slope was nearly twice the measured one, while in 14 insulators without moments, half of 62 measured slopes, all under 10 cm⁻¹ per GPa, were met within 0.4."}, "notes": ["A Grüneisen parameter is −d ln ν/d ln V, and a slope is that times the frequency over the bulk modulus, both at zero pressure and 0 K.", "In our tests, two codes' Grüneisen parameters differed by up to 0.15 for lines above 170 cm⁻¹, and mostly by up to 0.4 for those from 90 to 150, and none under 90 was compared. For a line near 90 cm⁻¹ that pressure softens fast, they were −5.9 and −4.4.", "In our tests on 20 non-magnetic metals in r²SCAN, 1.5 times the k-points along each axis changed the highest line's Grüneisen parameter by 3% or less in 18, and by 10 and 14% in the other two.", "The k-points can move a metal's low modes far: in our tests a denser mesh raised one by half in one metal, and made a large imaginary one real in another.", "The values leave out spin–orbit coupling."], "caution": "Some of these results are doubtful; see the notes after them.", "structure": {"origin_choice": 2, "cell": {"a": 7.702}, "sites": [["La", "8a", 0.125, 0.125, 0.125], ["Ir", "16d", 0.5, 0.5, 0.5]], "relaxed_in": "r²SCAN", "starting_structure": "a measured one from the Crystallography Open Database"}, "values": {"highest_mode_slope_cm-1_per_GPa": 3.2, "highest_mode_gruneisen_parameter": 3.14, "least_gruneisen_parameter_of_modes_from_50_cm-1": -1.2, "modes": [{"frequency_cm-1": 59, "symmetry": "T2u", "allowed_in": "neither Raman nor infrared", "gruneisen_parameter": -1.2, "slope_cm-1_per_GPa": -0.4, "kinetic_energy_and_motion": "Ir 100%"}, {"frequency_cm-1": 70, "symmetry": "Eu", "allowed_in": "neither Raman nor infrared", "gruneisen_parameter": 5.5, "slope_cm-1_per_GPa": 2.0, "kinetic_energy_and_motion": "Ir 100%"}, {"frequency_cm-1": 90, "symmetry": "T1u", "allowed_in": "infrared", "gruneisen_parameter": 3.3, "slope_cm-1_per_GPa": 1.6, "kinetic_energy_and_motion": "La 56%, Ir 44%"}, {"frequency_cm-1": 128, "symmetry": "T2g", "allowed_in": "Raman", "gruneisen_parameter": 1.3, "slope_cm-1_per_GPa": 0.9, "kinetic_energy_and_motion": "La 100%"}, {"frequency_cm-1": 142, "symmetry": "T1u", "allowed_in": "infrared", "gruneisen_parameter": 3.0, "slope_cm-1_per_GPa": 2.3, "kinetic_energy_and_motion": "Ir 83%, La 17%"}, {"frequency_cm-1": 188, "symmetry": "A2u", "allowed_in": "neither Raman nor infrared", "gruneisen_parameter": 3.14, "slope_cm-1_per_GPa": 3.2, "kinetic_energy_and_motion": "Ir 100%"}], "bulk_modulus_GPa": 186}, "ground_state": {"method": "r²SCAN", "program": "dft", "energy_above_hull_meV_per_atom": 0, "magnetic_order": "none"}, "notes_on_the_results": {"notes": ["If it's really a metal, free electrons largely hide the infrared lines.", "A separate calculation of its harmonic spectrum, by frozen waves, found no imaginary mode at its own wavevectors.", "The remaining notes are on the crystal's structure and ground state.", "Spin–orbit coupling takes the ground state's density of states at the Fermi level from 0.31 to 0.56 per eV per atom. So large a change may come from a sharp peak, and is then unreliable."]}, "run_times": {"this_property": ["r²SCAN relaxation in a fixed cell, 3 runs (6 atoms, 9×9×9 k-mesh, 1 step): 7 to 8 s each on 4 vCPUs (AMD EPYC), summing to 23 s.", "r²SCAN DFPT Γ-point phonons with their ground state, 3 runs (6 atoms, 9×9×9 k-mesh): 95 s to 2.0 min each on 16 vCPUs (AMD EPYC), summing to 5.3 min.", "Together these used 87 vCPU-minutes."]}}